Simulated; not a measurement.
{"formula": "BeH2", "space_group": "Ibam", "property": "the elastic constants, and the bulk, shear and Young's moduli", "method": {"name": "small strains, starting from the crystal as relaxed in r²SCAN+D4", "program": "our DFT code", "run_in": "r²SCAN+D4", "as_run": ["Our DFT code strained the relaxed crystal, in r²SCAN+D4."], "by_quantity": ["bulk modulus: r²SCAN+D4, Hill's mean"], "in_general": "The cell is strained slightly along each independent direction, its atoms are relaxed, and the elastic constants are read from the stresses, in the ground state's own method and magnetic order. The moduli are Hill's means for a dense polycrystal at 0 K. They say how a perfect crystal gives at first, and nothing of when it yields or breaks. Our DFT code, VASP or ABINIT gives the forces and stresses, and our own scripts fit the constants to them. Outside our DFT code they also relax the atoms, and they correct VASP's stress for its cutoff."}, "notes": ["Our DFT code strained the relaxed crystal, in r²SCAN+D4."], "structure": {"cell": {"a": 4.059, "b": 8.899, "c": 7.6}, "sites": [["Be", "4a", 0, 0, 0.25], ["Be", "8j", 0.1237, 0.1682, 0], ["H", "8j", 0.2247, 0.8123, 0], ["H", "16k", 0.2279, 0.0885, 0.1522]], "relaxed_in": "r²SCAN+D4", "starting_structure": "a measured one from the Crystallography Open Database"}, "values": {"bulk_modulus_in_GPa": 28, "shear_modulus_in_GPa": 27, "Young's_modulus_in_GPa": 62}, "notes_on_the_results": {"notes": ["Elastic constants in GPa (atoms relaxed under strains of about 1%, x along a and y in the plane of a and b): C₁₁ = 53.5, C₁₂ = 2.7, C₁₃ = 3.5, C₂₂ = 76.0, C₂₃ = 13.9, C₃₃ = 96.7, C₄₄ = 33.9, C₅₅ = 15.3, C₆₆ = 26.1.", "A polycrystal, by Hill's mean: bulk modulus 28.4 GPa, shear modulus 27.2 GPa, Young's modulus 61.9 GPa, Poisson's ratio 0.14.", "A scan of these strained cells with the program dftd4 found no sharp step in D4."]}, "run_times": {"this_calculation": ["Our DFT code, r²SCAN+D4 relaxation in a fixed cell for the elastic constants, 7 runs (18 atoms, 144 k-points): from 7 s (4 steps) to 25 s (5 steps) on 16 vCPUs, summing to 1.7 min.", "dftd4, D4 dispersion coefficients under strain (18 atoms): 2 s on 4 vCPUs (AMD EPYC).", "Together these used 27 vCPU-minutes."]}}